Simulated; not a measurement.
{"film": "amorphous In–Ga–Zn oxide (In:Ga:Zn = 1:4:1)", "defect": "one added H", "method": "Plane-wave PAW DFT in VASP 6.6.1, with the potentials In_d, Ga_d_GW, Zn, O and H, at 450 eV, in a periodic amorphous cell of about 72 metal atoms, made self-consistent at the one k-point (¼, ¼, ¼). Each run begins with a rough one in PBEsol, which in a charged cell gives a BRMIX warning, as it starts from neutral atoms. Every run is a single point at a structure that r²SCAN relaxed in our DFT code, in a cell that a learned potential had quenched. A defect's structure is a minimum from a search about one site. It needn't be the lowest there, nor its charge the stable one. The cell has one defect for about 100 O, and a uniform background cancels any charge. Its O are matched to the perfect film's by the least movement, which also names any vacant site, and a distance from the defect is from the nearest of that site and its H. r²SCAN and LAK are meta-GGAs, and HSE06 is a screened hybrid. A quadrupole coupling, as NMR sees it, is C_Q = eQV_zz/h, where V_zz is the largest principal value in size of the electric field gradient at the nucleus, with the atoms at rest and no spin. η is that tensor's asymmetry, from 0 to 1, and near 1 the sign of C_Q means little. Q is 2.85783 for ²H, −25.58 for ¹⁷O, 772 for ¹¹⁵In, 107 for ⁷¹Ga and 122 for ⁶⁷Zn, in mb (Pyykkö, Mol. Phys. 116, 1328, 2018), the last good to 8%. The cores are frozen, so their polarisation is left out. The atoms described are any H, any hydroxyl's O, the nearest metal to any H on metal and, where electrons are trapped, the nearby metal or pair of metals whose spheres gain most s electrons in r²SCAN. Beside an H, those must also match the metals that hold the electrons in our DFT code. If that leaves no O or no metal, the most changed one is added, which is that within 4 Å whose 1s level the defect moves most, up or down. In, Ga and Zn count as bonded to O within 2.65, 2.35 and 2.5 Å, and to H within 2.45, 2.2 and 2.25, and H to O within 1.3.", "film's_making": "The film is modelled by 8 cubic, periodic and stoichiometric cells of 174 atoms, with no surface and no hydrogen of their own. A learned potential cooled each from a melt, at 10 K/ps from 1,900 to 700 K, at no pressure. r²SCAN relaxed the cells to zero pressure, though a cube keeps a shear stress of about 1 GPa, and aged them: it put a vacancy (neutral, and +2) or a proton at each O, or a hydride beside each metal atom, relaxed, undid that and relaxed again, and kept any form that was over 0.04 eV lower with no O–O or metal–metal bond. A wider search can still find lower ones. A sputtered or ALD film isn't made so, and its structure may differ.", "known_errors": "Against PySCF's r²SCAN with all electrons in 11 small molecules, the gradients at In, Ga and Zn were on average 10 to 12% too small with the usual potentials, and 2 to 4% with semicore ones, which free the next s and p shells. With either they were about 4% too small at O, and 3% too large at H. In four cells of amorphous InGaZnO₄, semicore potentials raised In's by 10%, Ga's by 9% and Zn's by 4%. No value here is corrected for that. In five defects' cells with the usual potentials, a cutoff of 600 eV or four k-points moved an element's in r²SCAN by under 1% on average. No larger cell was tried, and no second code has repeated a film.", "lab_check": "Against seven measured couplings of Zn, Ga and O in crystalline oxides and hydroxides, r²SCAN's median miss was 20%, which misses our bar of 15%, LAK's 20% and HSE06's 18%. r²SCAN's were 20 to 26% too small at three Ga, 43% at the one Zn, and up to 17% too large at three O. With semicore potentials, which we tried afterwards, its median miss was 18%. We found none at In or H, or in a film.", "series": "Quadrupole couplings: added H atoms in amorphous In–Ga–Zn oxide (In:Ga:Zn = 1:4:1)", "cell": {"name": "cell 4, site 159", "atoms_with_no_defect": "In12 Ga48 Zn12 O102", "side_Å": 12.87, "film's_density_g/cm³": 5.53}, "charge": "−1", "hydrogen_is": "a hydroxyl", "atoms_within_4_Å_of_the_defect_or_described_below,_by_their_numbers_in_this_cell,_xyz_in_Å": "H 174: 0.00 0.00 0.00; O 95: 0.17 -0.95 0.07; O 101: 2.24 0.68 -0.33; Ga 22: 2.14 -1.25 -0.25; O 119: -0.58 1.74 -1.81; O 102: -0.35 0.21 2.59; Zn 63: 0.51 -1.47 2.21; In 4: -0.67 -2.12 -1.56; O 159: 0.29 -0.56 -2.87; Ga 19: -2.07 0.38 2.09; O 96: -2.23 1.76 0.92; In 9: 1.47 1.42 -2.21; O 93: 2.30 -1.83 1.53; In 3: -0.58 3.35 0.68; O 162: 1.48 -2.89 -1.26; O 163: -2.41 -1.22 -2.29; O 154: -3.09 -1.05 1.47; In 1: -1.75 0.54 -3.09; O 103: -1.83 -3.23 -0.12; O 164: -0.85 -2.74 2.57; Ga 18: 0.66 1.38 3.61; O 89: 0.11 2.95 2.64; Ga 54: -2.36 -2.80 1.53", "about_this_form": ["In r²SCAN this form's highest filled level lies over the conduction edge or within 0.3 eV of it, so in a larger cell the band may take its electrons.", "Its H is bonded as at charge +1, and metals nearby trap the two further electrons. Except in Ga-rich films with no In, such forms nearly always lie over their site's form at +1 in HSE06, even with the Fermi level at the conduction edge.", "The film doesn't go back once this defect is undone, so its changes include a lasting rearrangement."], "nuclei": [{"nucleus": "²H of atom 174", "is": "a hydroxyl's H", "neighbours_(and_how_many_O_each_metal_has)": "nearest O at 0.969 and 2.36 Å; its O has Ga at 2.02 Å (5 O), In at 2.17 Å (6 O), Zn at 2.23 Å (4 O)", "C_Q_MHz": {"r²SCAN": 0.289, "LAK": 0.29, "HSE06": 0.29}, "η": {"r²SCAN": 0.01, "LAK": 0.01, "HSE06": 0.01}}, {"nucleus": "¹⁷O of atom 95", "is": "a hydroxyl's O", "neighbours_(and_how_many_O_each_metal_has)": "Ga at 2.02 Å (5 O), In at 2.17 Å (6 O), Zn at 2.23 Å (4 O); H at 0.969 Å", "from_the_defect_Å": 0.97, "in_the_perfect_film": "Ga at 1.94 Å (5 O), Zn at 2.12 Å (4 O), In at 2.13 Å (6 O), In at 2.16 Å (6 O)", "moved_from_there_Å": 0.11, "in_the_perfect_film_in_r²SCAN": {"C_Q_MHz": 2.0, "η": 0.57}, "C_Q_MHz": {"r²SCAN": -6.33, "LAK": -6.6, "HSE06": -6.3}, "η": {"r²SCAN": 0.25, "LAK": 0.23, "HSE06": 0.27}}, {"nucleus": "¹¹⁵In of atom 3", "is": "a metal with a share of the trapped electrons", "neighbours": "O at 2.11, 2.30, 2.44 and 2.55 Å; nearest metal Ga at 2.75 Å", "from_the_defect_Å": 3.47, "in_the_perfect_film": "O at 2.06, 2.13, 2.15, 2.16, 2.31 and 2.52 Å; nearest metal Ga at 2.98 Å", "moved_from_there_Å": 2.15, "s_electrons_gained_in_r²SCAN": 0.3, "in_the_perfect_film_in_r²SCAN": {"C_Q_MHz": -164, "η": 0.74}, "C_Q_MHz": {"r²SCAN": -403, "LAK": -412, "HSE06": -427}, "η": {"r²SCAN": 0.72, "LAK": 0.68, "HSE06": 0.7}}], "other_atoms_within_4_Å": {"columns": "the atom (and its neighbours), its distance from the defect in Å, C_Q in MHz in the perfect film in r²SCAN, the same here in r²SCAN, LAK and HSE06, and η here in r²SCAN", "rows": ["O 101 (InGa2, was In2Ga2) 2.36 -2.18 4.93 4.58 5.18 0.70", "Ga 22 (5 O) 2.49 -20.2 14.9 14.9 15.3 0.83", "O 119 (In2Ga, was In3Ga) 2.58 -2.11 3.98 3.68 4.17 0.27", "O 102 (Ga2Zn, was InGa2Zn) 2.62 4.24 5.63 5.22 5.83 0.74", "Zn 63 (4 O) 2.70 28.8 34.4 35.0 34.9 0.29", "In 4 (6 O) 2.71 181 133 130 141 0.82", "O 159 (In3Ga) 2.94 -2.57 -2.37 -2.28 -2.43 0.72", "Ga 19 (4 O) 2.97 13.2 13.8 13.9 14.5 0.52", "O 96 (InGa2) 2.99 5.50 4.40 4.06 4.55 0.82", "In 9 (6 O) 3.01 163 243 241 254 0.32", "O 93 (Ga2Zn) 3.31 3.30 3.94 3.69 4.10 0.69", "O 162 (InGa2Zn) 3.48 3.32 3.25 3.02 3.38 0.40", "O 163 (In3) 3.54 3.83 3.31 -3.02 3.51 0.94", "O 154 (Ga3) 3.58 5.83 5.80 5.41 5.98 0.43", "In 1 (6 O) 3.59 -252 264 262 279 0.70", "O 103 (InGa2) 3.71 5.16 5.26 4.83 5.50 0.75", "O 164 (Ga2Zn) 3.85 4.88 5.10 4.70 5.29 0.49", "Ga 18 (5 O) 3.92 14.8 -18.8 -19.0 -19.4 0.22", "O 89 (InGa2) 3.96 4.08 2.91 2.65 3.08 0.12", "Ga 54 (4 O) 3.97 -22.6 20.3 20.3 21.1 0.90"]}, "run_times": ["r²SCAN ground state, with core levels and field gradients, in VASP, 2 runs (174 to 175 atoms): 481 to 909 s each on 16 vCPUs (Intel Xeon).", "LAK ground state, with core levels and field gradients, in VASP (175 atoms): 1,000 s on 16 vCPUs (AMD EPYC).", "HSE06 ground state, with core levels and field gradients, in VASP (175 atoms): 3,028 s on 16 vCPUs (Intel Xeon)."]}